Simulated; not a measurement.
{"material": "amorphous Ge₃₉Sb₂₃Te₂₈Se₁₀", "family": "selector and phase-change alloys", "design": {"base": "Ge", "second": "Sb", "second_percent": 23, "third": "Se", "third_percent": 10, "fourth": "Te", "fourth_percent": 28}, "nominal_atomic_percent": {"Ge": 39.0, "Sb": 23.0, "Se": 10.0, "Te": 28.0}, "method": "One cell of this glass, which learned potentials quenched from the melt and DFT then relaxed. One cell's values scatter about the glass's. The melts were cooled under a load, which was chosen to bring six trial glasses near their measured densities. So fast a quench leaves more disorder than a real glass has, and the composition may really crystallise or unmix. The cells were relaxed in r²SCAN+rVV10 at one k-point, without spin, first by VASP and then more tightly by our DFT code, which moved this cell's atoms by up to 0.53 Å. The density, the neighbours, the spectrum and HSE06's levels are our DFT code's, of the cells as it left them. The moduli, the formation energy and any dielectric constant are VASP's, of the cells as VASP had left them. A cell counts as relaxed if no force is over 0.15 eV/Å. A learned potential proposes how the ions follow a strain or a field, and directions in which it slides are pinned. That can leave one cell's modulus a fifth too high. The moduli are Voigt's averages, an upper bound. Neighbours are counted within 0.4 Å of the sum of their covalent radii but not across four-membered rings, and their means are over the atoms. The mean bond length averages each kind of bond's median. The formation energy is from the elements' crystals and molecules, whose runs had their own cutoff and k-meshes, with no correction. The electrons' responses are plain r²SCAN's. The spectrum is our DFT code's, of independent electrons on a 2×2×2 mesh, with the empty bands raised by HSE06's shift. Tauc's line is fitted where α is 100,000 to 400,000 per cm. The index is at 1550 nm, from that spectrum alone. The index leaves out the defects' absorption, below the Tauc gap or under 0.25 eV in r²SCAN. A nearly gapless cell's index can be a fifth from the others'. In plain r²SCAN this cell's gap is 0.48 eV at Γ, but 0.01 eV on the spectrum's mesh, so a gap at Γ overstates its band gap.", "check_against_measurements": {"summary": "Against measurements on chalcogenide films and glasses, this method's mean error, and its root-mean-square error in a change, were: density 3% low and 4% (32 cases, and 1 with no value); Young's modulus 14% low and 20% (32 cases); index 7% high and 11% (18 cases); dielectric constant κ 4% high and 24% (8 cases, and 2 with no value); Tauc gap 22% low and 29% (27 cases). Over amorphous materials of all sorts, they were 1% high and 2% for 50 bond lengths, and 1% high and 13% for 53 coordination numbers. Between like materials the Tauc gap did no better than predicting no change. There were too few cases to judge dielectric constant κ. No formation energy or thermal conductivity was compared. The check didn't have our DFT code's relaxation, spectra and levels, so the errors with those are untested.", "properties": {"density": {"bar": "met", "least_change_taken_as_resolved": "10%"}, "Young's modulus": {"bar": "missed, with an error in a change of 20%, against a bar of 13% and 44% for predicting no change", "least_change_taken_as_resolved": "22%"}, "refractive index": {"bar": "missed, with an error in a change of 11%, against a bar of 3.5% and 22% for predicting no change", "least_change_taken_as_resolved": "13%"}, "mean bond length": {"bar": "missed, with an error in a change of 2.7% among films, against a bar of 2% and 22% for predicting no change", "least_change_taken_as_resolved": "4%"}, "mean coordination number": {"bar": "missed, with an error in a change of 13% (15% among films), against a bar of 10% and 69% for predicting no change", "least_change_taken_as_resolved": "17%"}}, "failed": {"Tauc gap, between like materials": "an error in a change of 29%, against a bar of 9% and 24% for predicting no change"}}, "atoms_in_the_cell": {"Ge": 38, "Sb": 22, "Se": 10, "Te": 27}, "density_g_per_cm3": 5.565, "youngs_modulus_gpa": null, "mean_coordination": 3.031, "mean_bond_length_angstrom": 2.647, "formation_energy_ev_per_atom": 0.038, "refractive_index": 4.762, "tauc_gap_ev": 0.448, "bulk_modulus_gpa": null, "shear_modulus_gpa": null, "hse06_gap_between_levels_at_gamma_ev": 0.681, "failures": ["It gave no response to a field. As VASP had left it, its gap in r²SCAN is under 0.25 eV, which is too narrow for a finite field."], "structure_from_the_learned_potential": {"cubic_cell_side_angstrom": 14.249, "positions_angstrom": {"Ge": [[13.628, 0.525, 12.385], [5.325, 0.343, 1.674], [10.369, 0.393, 0.32], [5.308, 10.83, 1.426], [10.579, 10.817, 9.84], [4.215, 3.392, 3.765], [8.708, 2.15, 14.004], [12.587, 9.633, 10.649], [11.068, 4.178, 2.682], [1.374, 7.099, 9.356], [5.751, 13.149, 10.441], [1.907, 11.074, 7.719], [7.641, 1.576, 11.711], [12.481, 9.444, 13.05], [6.816, 5.537, 11.037], [4.976, 8.723, 5.646], [0.288, 5.146, 5.355], [7.006, 2.083, 1.533], [4.876, 11.161, 5.074], [11.201, 12.538, 3.703], [0.148, 11.313, 10.838], [12.119, 2.035, 3.292], [11.016, 6.901, 5.48], [8.268, 1.617, 3.58], [2.068, 8.555, 7.468], [3.151, 6.189, 11.05], [7.894, 9.429, 3.821], [2.449, 12.507, 0.115], [10.344, 0.407, 2.794], [11.614, 12.529, 6.151], [14.199, 12.652, 5.876], [12.663, 11.622, 14.162], [6.817, 5.682, 3.908], [1.36, 7.43, 5.399], [10.536, 12.508, 13.326], [4.2, 3.97, 10.097], [0.344, 12.568, 12.972], [12.106, 2.138, 5.768]], "Sb": [[6.634, 0.747, 5.499], [4.152, 0.72, 4.04], [11.299, 10.384, 2.083], [0.517, 1.411, 3.11], [12.888, 7.2, 9.481], [7.38, 12.217, 4.681], [7.176, 12.67, 1.799], [9.861, 13.197, 10.823], [10.091, 10.532, 7.225], [12.096, 4.418, 7.161], [6.411, 10.752, 9.24], [3.942, 0.414, 13.641], [9.039, 10.592, 0.245], [9.438, 5.996, 11.398], [1.259, 2.368, 11.904], [12.136, 0.612, 10.184], [9.375, 3.894, 8.031], [3.242, 11.572, 2.96], [14.01, 3.095, 8.927], [0.106, 5.91, 14.084], [2.449, 8.883, 2.219], [3.962, 1.724, 8.577]], "Se": [[4.358, 7.988, 7.773], [10.033, 8.346, 3.528], [7.981, 12.152, 7.73], [5.359, 4.483, 5.536], [6.509, 13.588, 12.669], [3.58, 7.356, 4.127], [0.342, 8.414, 13.498], [6.106, 4.843, 8.857], [12.485, 1.501, 0.006], [4.114, 12.105, 7.122]], "Te": [[6.672, 0.964, 9.021], [13.991, 13.114, 8.979], [7.383, 7.829, 5.891], [0.313, 1.162, 6.181], [6.316, 8.44, 1.819], [13.8, 12.858, 3.07], [8.478, 9.649, 10.933], [9.913, 3.248, 10.731], [3.19, 13.854, 10.264], [5.348, 7.62, 11.543], [9.097, 4.015, 4.491], [12.643, 6.199, 3.328], [10.523, 8.09, 13.974], [13.56, 4.496, 11.629], [12.775, 8.528, 6.903], [2.451, 10.277, 10.309], [0.202, 9.237, 3.909], [1.789, 4.334, 3.246], [4.11, 10.679, 13.357], [9.881, 4.464, 0.323], [10.355, 0.503, 6.862], [5.556, 4.241, 1.647], [1.821, 4.786, 7.931], [1.844, 2.235, 0.439], [9.246, 6.695, 8.649], [2.838, 5.891, 13.646], [5.686, 3.449, 12.343]]}}, "structure_relaxed_by_dft": {"cubic_cell_side_angstrom": 14.239, "positions_angstrom": {"Ge": [[13.581, 0.402, 12.381], [5.381, 0.441, 1.656], [10.378, 0.385, 0.31], [5.17, 10.787, 1.596], [10.561, 10.788, 9.794], [4.298, 3.629, 3.695], [8.79, 2.184, 13.984], [12.57, 9.608, 10.641], [11.139, 4.164, 2.735], [1.32, 7.056, 9.427], [5.633, 13.027, 10.503], [1.895, 11.142, 7.868], [7.856, 1.813, 11.663], [12.325, 9.289, 13.01], [6.726, 5.664, 10.958], [4.823, 8.864, 5.623], [0.22, 5.194, 5.203], [7.109, 2.14, 1.516], [4.839, 11.301, 5.138], [11.231, 12.503, 3.625], [0.16, 11.256, 10.875], [12.255, 2.025, 3.286], [10.956, 6.684, 5.521], [8.397, 1.671, 3.543], [1.95, 8.609, 7.587], [3.082, 6.176, 11.131], [7.988, 9.544, 3.776], [2.469, 12.529, 0.188], [10.429, 0.427, 2.779], [11.778, 12.194, 6.03], [0.191, 12.062, 5.59], [12.529, 11.513, 14.06], [7.03, 5.882, 3.924], [1.225, 7.542, 5.472], [10.428, 12.498, 13.273], [4.104, 3.984, 10.083], [0.343, 12.475, 13.047], [12.359, 1.98, 5.756]], "Sb": [[6.763, 0.898, 5.455], [4.27, 0.94, 4.036], [11.343, 10.398, 2.001], [0.699, 1.577, 3.001], [12.838, 7.17, 9.589], [7.369, 12.342, 4.701], [7.074, 12.633, 1.85], [9.772, 13.178, 10.774], [10.018, 10.427, 7.209], [12.234, 4.195, 7.266], [6.309, 10.713, 9.097], [4.126, 0.302, 13.541], [8.982, 10.595, 0.321], [9.372, 6.458, 10.939], [1.225, 2.236, 11.83], [12.111, 0.541, 10.198], [9.55, 3.488, 8.14], [3.153, 11.838, 3.148], [0.179, 2.799, 8.662], [0.002, 5.728, 14.058], [2.045, 9.311, 2.337], [3.918, 1.627, 8.602]], "Se": [[4.226, 7.945, 7.702], [10.086, 8.323, 3.77], [7.983, 12.169, 7.76], [5.258, 4.957, 5.405], [6.409, 13.214, 12.72], [3.313, 7.676, 4.001], [0.209, 8.224, 13.411], [5.983, 4.874, 8.814], [12.504, 1.467, 14.217], [4.105, 12.183, 7.237]], "Te": [[6.54, 0.828, 9.044], [13.893, 12.975, 8.938], [7.27, 8.133, 5.892], [0.679, 1.299, 6.205], [6.276, 8.407, 1.924], [13.858, 12.925, 3.002], [8.451, 9.532, 10.806], [9.963, 3.46, 10.967], [3.074, 13.852, 10.361], [5.22, 7.697, 11.586], [9.221, 3.974, 4.621], [12.661, 6.233, 3.296], [10.248, 8.015, 13.865], [13.593, 4.376, 11.645], [12.573, 8.374, 7.031], [2.503, 10.24, 10.417], [14.124, 9.513, 4.255], [1.816, 4.462, 3.085], [3.854, 10.424, 13.616], [10.066, 4.461, 0.367], [10.657, 0.253, 6.804], [5.793, 4.402, 1.658], [1.976, 4.872, 7.896], [1.952, 2.153, 0.377], [9.056, 6.281, 8.119], [2.778, 5.825, 13.713], [5.755, 3.492, 12.249]]}}, "structure_as_vasp_had_left_it": {"cubic_cell_side_angstrom": 14.248, "positions_angstrom": {"Ge": [[13.615, 0.451, 12.398], [5.381, 0.411, 1.63], [10.376, 0.409, 0.319], [5.21, 10.765, 1.509], [10.586, 10.817, 9.821], [4.222, 3.543, 3.708], [8.769, 2.199, 13.997], [12.61, 9.65, 10.659], [11.105, 4.202, 2.718], [1.348, 7.084, 9.433], [5.668, 13.041, 10.492], [1.904, 11.105, 7.829], [7.82, 1.754, 11.679], [12.417, 9.362, 13.044], [6.736, 5.639, 10.999], [4.872, 8.79, 5.631], [0.209, 5.139, 5.248], [7.091, 2.136, 1.533], [4.848, 11.222, 5.104], [11.227, 12.533, 3.667], [0.209, 11.274, 10.891], [12.181, 2.048, 3.283], [10.999, 6.769, 5.516], [8.354, 1.664, 3.577], [2.007, 8.56, 7.545], [3.111, 6.176, 11.118], [7.951, 9.529, 3.721], [2.524, 12.556, 0.151], [10.388, 0.421, 2.788], [11.726, 12.404, 6.102], [0.119, 12.547, 5.819], [12.604, 11.581, 14.117], [6.934, 5.796, 3.962], [1.294, 7.446, 5.451], [10.482, 12.527, 13.308], [4.112, 3.968, 10.067], [0.388, 12.534, 13.046], [12.223, 2.074, 5.761]], "Sb": [[6.682, 0.832, 5.446], [4.2, 0.843, 3.993], [11.375, 10.392, 2.058], [0.591, 1.474, 2.986], [12.869, 7.218, 9.58], [7.368, 12.298, 4.668], [7.101, 12.621, 1.815], [9.793, 13.206, 10.805], [10.069, 10.488, 7.225], [12.172, 4.284, 7.295], [6.335, 10.703, 9.117], [4.145, 0.334, 13.509], [9.042, 10.595, 0.325], [9.39, 6.426, 11.03], [1.251, 2.293, 11.844], [12.127, 0.579, 10.213], [9.455, 3.598, 8.128], [3.179, 11.715, 3.076], [14.246, 2.853, 8.797], [14.247, 5.831, 14.043], [2.152, 9.118, 2.317], [3.966, 1.626, 8.541]], "Se": [[4.29, 7.912, 7.734], [10.106, 8.412, 3.739], [7.991, 12.169, 7.764], [5.214, 4.79, 5.473], [6.456, 13.257, 12.708], [3.42, 7.529, 4.027], [0.309, 8.311, 13.416], [6.016, 4.868, 8.83], [12.5, 1.512, 14.228], [4.129, 12.135, 7.2]], "Te": [[6.594, 0.832, 9.037], [13.962, 13.034, 8.988], [7.336, 8.088, 5.856], [0.502, 1.218, 6.151], [6.289, 8.375, 1.838], [13.877, 12.885, 3.035], [8.493, 9.544, 10.842], [9.93, 3.432, 10.941], [3.113, 13.887, 10.339], [5.246, 7.698, 11.606], [9.182, 4.0, 4.618], [12.672, 6.246, 3.31], [10.379, 8.035, 13.91], [13.565, 4.388, 11.635], [12.65, 8.447, 7.009], [2.52, 10.213, 10.386], [0.041, 9.416, 4.219], [1.752, 4.405, 3.095], [3.901, 10.459, 13.522], [10.033, 4.494, 0.348], [10.5, 0.389, 6.857], [5.707, 4.36, 1.668], [1.907, 4.81, 7.938], [1.975, 2.138, 0.378], [9.078, 6.418, 8.218], [2.774, 5.765, 13.701], [5.725, 3.453, 12.259]]}}, "notes_on_the_results": {"why_null": "Values of youngs_modulus_gpa, bulk_modulus_gpa and shear_modulus_gpa that aren't known to be sound are left out."}, "run_times": ["melt and quench on a learned NEP in LAMMPS, and an anneal on PET-MAD-S 1.6, 6 runs (97 to 103 atoms): 966 to 1,457 s each on 4 vCPUs (AMD EPYC).", "r²SCAN+rVV10 relaxation in our DFT code, 6 runs (97 to 103 atoms): 74 to 194 s each on 8 vCPUs (AMD EPYC, Intel Xeon).", "r²SCAN optical spectrum and HSE06 levels in our DFT code, 6 runs (97 to 103 atoms): 113 to 195 s each on 16 vCPUs (AMD EPYC)."]}